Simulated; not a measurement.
{"series": "Sharp joins with TaSi2(0001)", "what_changes": "the other conductor, and with it the match of the lattices", "about": "These values are gathered from the members' own records, and the series may have further members that aren't given here. A pair of members is compared in the methods that have both. The methods disagree on it if two put it in opposite orders, each by more than any stated margin, and it's otherwise too close to tell if one is within that margin. Signs are counted likewise. A percentage is null where the mean size is within the margin. Agreement between methods doesn't show that they're right.", "quantities": [{"quantity": "the specific resistance at 300 K, in fΩ m²", "methods_and_checks": [{"for": ["Cu(111)", "Ir(111)", "Mo(110)", "Rh(111)", "Ru(0001)", "W(110)"], "about": "Landauer transmission at zero bias between perfect leads, by plane-wave DFT, with every method on one structure. The value is 1/G − (1/G₁ + 1/G₂)/2, where G₁ and G₂ are the ballistic conductances of the two leads alone. This method missed its lab check. On sharp joins of 27 pairs of elemental metals, the main method differed from the resistances measured in cold, mostly sputtered multilayers by a factor of 1.8 on average, with 16 too high, and several off by over threefold. A magnet counted by a quarter of the sum of its two spins' resistances. Without the 4 pairs that mix most in those samples the mean factor was 1.6. Where two pairs' measurements differ by over 75%, it ordered them rightly 83% of the time. Through a layer of h-BN it was many orders of magnitude under the one measurement, whose transferred sheet may not have been in clean contact. We found no usable measurement for a conducting liner, a residue or a compound's join."}, {"for": ["Co(0001)"], "about": "Landauer transmission at zero bias between perfect leads, by plane-wave DFT, with every method on one structure. The value is 1/G − (1/G₁ + 1/G₂)/2, where G₁ and G₂ are the ballistic conductances of the two leads alone. In a magnet each spin's resistance is found alone, and the two are combined in parallel. This method missed its lab check. On sharp joins of 27 pairs of elemental metals, the main method differed from the resistances measured in cold, mostly sputtered multilayers by a factor of 1.8 on average, with 16 too high, and several off by over threefold. A magnet counted by a quarter of the sum of its two spins' resistances. Without the 4 pairs that mix most in those samples the mean factor was 1.6. Where two pairs' measurements differ by over 75%, it ordered them rightly 83% of the time. Through a layer of h-BN it was many orders of magnitude under the one measurement, whose transferred sheet may not have been in clean contact. We found no usable measurement for a conducting liner, a residue or a compound's join."}], "members": [{"member": "Cu(111)", "note": "13:4 cells of Cu:TaSi2, with their closest rows 14° apart and strains of up to 2.4%. Other forms, in r²SCAN: 3.2 (0.02 J/m² higher).", "r²SCAN": 3.17, "PBEsol": 3.18, "LAK": 3.18, "PBEsol+SOC": 3.11}, {"member": "Co(0001)"}, {"member": "Ir(111)", "note": "3:1 cells of Ir:TaSi2, with their closest rows 0° apart and strains of up to 0.7%.", "r²SCAN": 2.36, "PBEsol": 2.32, "LAK": 2.43, "PBEsol+SOC": 2.32}, {"member": "Mo(110)", "note": "11:4 cells of Mo:TaSi2, with their closest rows 11° apart and strains of up to 2.2%.", "r²SCAN": 2.38, "PBEsol": 2.29, "LAK": 2.49, "PBEsol+SOC": 2.4}, {"member": "Rh(111)", "note": "3:1 cells of Rh:TaSi2, with their closest rows 0° apart and strains of up to 1.3%.", "r²SCAN": 2.34, "PBEsol": 2.31, "LAK": 2.38, "PBEsol+SOC": 2.32}, {"member": "Ru(0001)", "note": "3:1 cells of Ru:TaSi2, with their closest rows 0° apart and strains of up to 1.0%.", "r²SCAN": 3.27, "PBEsol": 3.14, "LAK": 3.4, "PBEsol+SOC": 3.2}, {"member": "W(110)", "note": "11:4 cells of W:TaSi2, with their closest rows 11° apart and strains of up to 1.9%.", "r²SCAN": 2.99, "PBEsol": 2.83, "LAK": 3.27, "PBEsol+SOC": 3.09}]}, {"quantity": "the work of adhesion (the least, where several interfaces were parted), in J/m²", "methods_and_checks": ["Plane-wave DFT, at 0 K, with the other methods as single points. Works of adhesion missed our lab check, on 12 similar pairs, nearly all with Cu. Clean cells at 0 K differed from the measurements, most of which were made hot, by 99% of their size on average (10 too high)."], "members": [{"member": "Cu(111)", "note": "13:4 cells of Cu:TaSi2, with their closest rows 14° apart and strains of up to 2.4%.", "r²SCAN": 2.81, "PBEsol": 3.08, "RPBE": 2.2}, {"member": "Co(0001)"}, {"member": "Ir(111)", "note": "3:1 cells of Ir:TaSi2, with their closest rows 0° apart and strains of up to 0.7%.", "r²SCAN": 5.39, "PBEsol": 5.57, "RPBE": 4.6}, {"member": "Mo(110)", "note": "11:4 cells of Mo:TaSi2, with their closest rows 11° apart and strains of up to 2.2%.", "r²SCAN": 4.41, "PBEsol": 4.65, "RPBE": 3.82}, {"member": "Rh(111)", "note": "3:1 cells of Rh:TaSi2, with their closest rows 0° apart and strains of up to 1.3%.", "r²SCAN": 5.32, "PBEsol": 5.57, "RPBE": 4.55}, {"member": "Ru(0001)", "note": "3:1 cells of Ru:TaSi2, with their closest rows 0° apart and strains of up to 1.0%.", "r²SCAN": 5.33, "PBEsol": 5.56, "RPBE": 4.58}, {"member": "W(110)", "note": "11:4 cells of W:TaSi2, with their closest rows 11° apart and strains of up to 1.9%.", "r²SCAN": 4.64, "PBEsol": 4.86, "RPBE": 4.04}]}]}